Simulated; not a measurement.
{"formula": "Pd8SbSe2", "space_group": "C2/m", "property": "Bader charges", "method": {"name": "r²SCAN, with Bader's analysis of the density", "program": "our DFT code", "known_error": "In our tests on over 100 crystals, our DFT code's and VASP's mean charges of an element differed by 0.01 e in the median, and by about 0.3 e at most, in perchlorates, where our DFT code's match a calculation with all the electrons."}, "notes": ["Sites are numbered by element in the order of the structure's list, and are given only where an element's atoms differ by 0.05 e or more.", "A Bader charge is not an oxidation state: in a salt it's usually smaller, and in an alloy it also counts how the atoms share the space.", "Our own script averages the atoms' charges, and gives any maximum of the density on a bond between two like atoms of a non-metal or metalloid to those atoms.", "Electrons between the atoms, as in an electride, count as an atom's unless the density has a maximum there.", "The values leave out spin–orbit coupling."], "structure": {"cell": {"a": 14.956, "b": 4.078, "c": 6.249, "beta": 109.43}, "sites": [["Pd", "4i", 0.0908, 0, 0.46], ["Pd", "4i", 0.1808, 0, 0.9434], ["Pd", "4i", 0.3635, 0, 0.7966], ["Pd", "4i", 0.4593, 0, 0.2615], ["Sb", "2a", 0, 0, 0], ["Se", "4i", 0.3092, 0, 0.3437]], "relaxed_in": "r²SCAN", "starting_structure": "a calculated one from the Alexandria database"}, "values": {"mean_charges_e": {"Pd": -0.05, "Sb": 0.71, "Se": -0.16}, "charges_of_unlike_sites_e": {"Pd1": -0.03, "Pd2": -0.01, "Pd3": -0.06, "Pd4": -0.09}, "mean_basin_volumes_Å3": {"Pd": 15.9, "Sb": 16.8, "Se": 17.9}}, "ground_state": {"method": "r²SCAN", "program": "our DFT code", "energy_above_hull_meV_per_atom": 59, "magnetic_order": "none"}, "run_times": {"this_property": ["Our DFT code, r²SCAN single point with Bader charges (11 atoms, 512 k-points): 25 s on 16 vCPUs (Intel Xeon)."]}}